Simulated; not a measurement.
{"formula": "Ti6NiGa2", "space_group": "P-62m", "property": "magnetic ordering temperature, exchange couplings and magnons", "method": {"name": "r²SCAN linear response, with a classical Monte Carlo", "program": "The DFT code and UppASD 6.0.2"}, "notes": ["The spins are turned slightly, with all the electrons free to relax, and the energy is mapped on E = −Σ J e·e over pairs of unit vectors, so a positive J favours parallel spins.", "The response is on a k-mesh of 384 points, with 192 empty bands and a smearing of 0.1 eV.", "The model leaves out anisotropy, which can hold a collinear order against a small gain.", "The Curie–Weiss temperature is much rougher than an ordering temperature, and can have the wrong sign where couplings compete.", "A coupling's neighbours are the number of such pairs that an atom of its first site has, on average.", "An element's sites are numbered as they come in the structure.", "The remaining notes are on the crystal's structure and ground state.", "r²SCAN can give a metal moments that are too large, or that the real one lacks, and can choose the wrong order."], "caution": "Some of these results are doubtful; see the notes after them.", "values": {"neel_temperature_K": null, "mean_field_temperature_K": null, "curie_weiss_temperature_K": -339, "model_keeps_the_order": false, "magnon_bandwidth_meV": null, "mean_spins_with_what_they_induce_μB": {"Ti1": 1.0}, "chief_couplings": [{"pair": "Ti1–Ti1", "distance_Å": 3.12, "neighbours": 1.33, "spins": "opposed", "J_meV": -45.9}, {"pair": "Ti1–Ti1", "distance_Å": 3.12, "neighbours": 0.667, "spins": "opposed", "J_meV": -28.1}, {"pair": "Ti1–Ti1", "distance_Å": 3.88, "neighbours": 4, "spins": "67% opposed", "J_meV": -14.6}, {"pair": "Ti1–Ti1", "distance_Å": 4.97, "neighbours": 8, "spins": "33% opposed", "J_meV": {"from": 3.1, "to": 4.7}}, {"pair": "Ti1–Ti1", "distance_Å": 5.91, "neighbours": 4, "spins": "33% opposed", "J_meV": 2.6}, {"pair": "Ti1–Ti1", "distance_Å": 6.23, "neighbours": 1.33, "spins": "parallel", "J_meV": 6.1}, {"pair": "Ti1–Ti1", "distance_Å": 6.23, "neighbours": 0.667, "spins": "parallel", "J_meV": 3.6}, {"pair": "Ti1–Ti1", "distance_Å": 8.0, "neighbours": 4, "spins": "67% opposed", "J_meV": -1.2}]}, "structure": {"cell": {"a": 7.301, "c": 3.116}, "sites": [["Ti", "3f", 0.3972, 0, 0], ["Ti", "3g", 0.7441, 0, 0.5], ["Ni", "1a", 0, 0, 0], ["Ga", "2d", "1/3", "2/3", 0.5]], "relaxed_in": "r²SCAN", "starting_structure": "a calculated one from the Alexandria database"}, "ground_state": {"method": "r²SCAN", "program": "dft", "energy_above_hull_meV_per_atom": 0, "magnetic_order": "antiferromagnetic"}, "notes_on_the_results": {"notes": ["With all its spins parallel, the crystal lies 35 meV per spin above this order in r²SCAN, which is far less than in the model. So its spins don't follow the model, and none of these values can be relied on.", "In this calculation it is a metal.", "All of one atom's couplings add up to: Ti1 +130 meV. In such a sum each counts as positive where it favours this order. The model fades them out between 7 and 14 Å, and each sum is of the faded ones, though the chief couplings are given whole. Pairs that the crystal's symmetry relates have different couplings in this order, which no Heisenberg model on a rigid lattice would give. The couplings are therefore averaged, and then add up to: Ti1 +125 meV. In the model, parallel spins lie 106 meV per spin above this order, with the structure held.", "Cooled in UppASD, the model ends in a spiral or canted state, 8.6 meV per spin below this order. That gain is 12.1% of the cooled state's energy. In that state the Ti1–Ti1 pairs at 3.88 Å that are parallel in this order have a mean cosine of −0.50, and the Ti1–Ti1 pairs at 3.88 Å that are opposed in this order have a mean cosine of −0.50. That is for the averaged couplings. With those that were calculated, a small turn lowers this order's energy markedly, so a canted state or another order may lie lower.", "In a classical Monte Carlo (UppASD) the cooled state orders at 305 K, against 549 K in mean field. Since that state isn't the collinear order that was calculated, neither of its temperatures is given as a value. Couplings from small turns may not hold so far from the calculated order, so they suggest only that turning some spins would lower it. Moments this small change their size as they turn, which the model leaves out, so the temperatures may be wrong by a factor of two or more."]}, "run_times": {"this_property": ["r²SCAN single point (18 atoms, 72 k-points, spin-polarised, light settings): 42 s on 4 vCPUs (AMD EPYC).", "r²SCAN single point with exchange couplings (18 atoms, 384 k-points, spin-polarised): 2.0 h on 16 vCPUs (AMD EPYC).", "UppASD, classical Heisenberg Monte Carlo temperature scan with the model's ground state (6 spins and 672 couplings per cell, supercells of some thousands of spins): 37 s on 16 vCPUs (AMD EPYC).", "Together these used 32 vCPU-hours."]}}